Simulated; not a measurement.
{"formula": "Li4Ge5O12", "space_group": "P-1", "property": "band gap", "method": {"name": "HSE06, without phonons or spin–orbit coupling, but for the values that name the coupling", "program": "dft", "known_error": "In our tests on crystals other than halides to which it gave 4 to 6 eV, HSE06 missed 14 measured band gaps by 0.4 eV on average, nearly always too narrow, and 28 edges of absorption by as much, either way."}, "notes": ["HSE06's band edges were sought on its k-mesh, at points where the ground state's bands lie at or near their edges, and where its own levels pointed to a narrower gap. So a place that symmetry doesn't fix is usually taken from those bands, and is only rough.", "Coordinates of k are in the reciprocal axes of the conventional cell."], "structure": {"cell": {"a": 5.116, "b": 9.142, "c": 9.587, "alpha": 73.07, "beta": 78.02, "gamma": 78.98}, "sites": [["Li", "2i", 0.1356, 0.4078, 0.4064], ["Li", "2i", 0.2729, 0.9061, 0.0231], ["Li", "2i", 0.3138, 0.7673, 0.5568], ["Li", "2i", 0.3471, 0.5767, 0.113], ["Ge", "2i", 0.118, 0.5943, 0.8513], ["Ge", "2i", 0.1891, 0.254, 0.9353], ["Ge", "2i", 0.188, 0.0996, 0.6814], ["Ge", "2i", 0.2645, 0.097, 0.2691], ["Ge", "2i", 0.4096, 0.4203, 0.6453], ["O", "2i", 0.0498, 0.2602, 0.3022], ["O", "2i", 0.0523, 0.4309, 0.7757], ["O", "2i", 0.0992, 0.9344, 0.3732], ["O", "2i", 0.1025, 0.1005, 0.8665], ["O", "2i", 0.1491, 0.7326, 0.9507], ["O", "2i", 0.2327, 0.4224, 0.0136], ["O", "2i", 0.2663, 0.5676, 0.4841], ["O", "2i", 0.3182, 0.2636, 0.5684], ["O", "2i", 0.3468, 0.0995, 0.0829], ["O", "2i", 0.4325, 0.9361, 0.6594], ["O", "2i", 0.4449, 0.5797, 0.7302], ["O", "2i", 0.4866, 0.7293, 0.1886]], "relaxed_in": "r²SCAN", "starting_structure": "a measured one from the Crystallography Open Database"}, "values": {"band_gap_eV": 5.08, "gap_type": "indirect, but nearly direct", "valence_top_at": "near k = (0.24, 0.33, −0.17)", "conduction_bottom_at": "Γ", "least_direct_gap_eV": 5.11, "least_direct_gap_at": "Γ", "band_gap_with_spin_orbit_eV": 5.09}, "ground_state": {"method": "r²SCAN", "program": "dft", "energy_above_hull_meV_per_atom": 1, "band_gap_eV": 3.89, "magnetic_order": "none"}, "notes_on_the_results": {"notes": ["The gap with spin–orbit coupling is HSE06's, plus the 0.01 eV that the coupling adds to the gap in r²SCAN on this structure."]}, "run_times": {"this_property": ["HSE06 single point with band energies (42 atoms, 12 k-points, bands at 5 k-points): 32 s on 16 vCPUs (AMD EPYC).", "r²SCAN+SOC single point with band energies (42 atoms, 24 k-points, with a search for the band edges over many further k-points): 38 s on 16 vCPUs (AMD EPYC).", "Together these used 19 vCPU-minutes.", "Of these, the runs added for a study of the band edges with spin–orbit coupling (methods run: r²SCAN+SOC) used 10 vCPU-minutes.", "A calculation may also rest on runs that weren't added for it."]}}